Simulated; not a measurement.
{"material": "amorphous Ta₀.₆La₀.₄O₂.₁ on GaN", "family": "amorphous insulators on GaN and silicon carbide", "design": {"channel": "GaN", "host": "Ta", "guest": "La", "share": 0.4, "nitrogen": 0}, "what": "one periodic stack of amorphous Ta₀.₆La₀.₄O₂.₁ and GaN(0001), with two interfaces", "formula": "Ga120La13Ta19H18N120O76", "method": "Quenched from the melt with the learned potential PET-MAD, and partly relaxed in r²SCAN with the channel's inner planes held. The barriers use this stack's line-up, HSE06 edges for the channel, and dielectric-dependent PBE0 edges for the vibrating glass. The channel is two mirrored halves, whose backs are capped with hydrogen and face each other across a gap.", "check_against_measurements": {"summary": "Barriers for holes were compared with 18 photoemission values from three groups, mostly of simple oxides on GaN. A change of insulator within one group's values was 0.63 eV off, against 1.03 eV for predicting no change, but among the metal oxides alone it was hardly better than predicting no change. Barriers for electrons failed the same check (1.6 eV off, no better than no change), and oxynitrides, the interface's own dipole and the other properties are unchecked.", "properties": {"barrier for holes": {"bar": "missed, with an error in a change of 0.63 eV, where 0.5 was allowed and predicting no change gives 1.03", "least_change_taken_as_resolved": "0.65 eV"}}, "failed": {"barrier for electrons": "an error in a change of 1.63 eV, against a bar of 0.50 and 1.60 for predicting no change"}}, "known_limit": "Against 12 measured cases on GaN and SiC, ten of this method's conduction edges were within about 0.8 eV, as often high as low. MgO's was about 3 eV too low, and that of an oxide of Al and Ti 1.5 eV too high. So a change in the barrier for electrons between insulators was no better than predicting none.", "caveats": ["By our own rule, a cell is partly crystallised if its cations' strongest Bragg peak is over half a perfect crystal's. Glassy ones have 0.15 to 0.4 of it, and some lie between.", "The hybrid's gaps of these glasses can miss those of real films by about 2 eV either way. Silica's is 9.9 eV against a measured 8.9 (Afanas'ev and Stesmans, 2000), and MgO's barriers on GaN are 2.3 eV for holes and 0.1 for electrons, against a measured 1.2 and 2.8 (Supardan and colleagues, 2019)."], "against_photoemission": "This very pair wasn't compared. In the check's Ta₂O₅ on GaN, the insulator's conduction edge over the channel's valence edge is 0.78 eV above one group's measured value, and the barrier for holes is 0.44 eV above one group's measured value. This design may miss by another amount.", "quench_ps": 13.8, "partly_crystallised": false, "strongest_bragg_peak_of_the_cations": 0.26, "barriers_ev": {"electrons": 1.782, "holes": 0.93}, "r2scan_gap_at_one_k_point_ev": 2.208, "largest_force_left_ev_angstrom": 0.054, "structure_from_learned_potential": {"lattice_angstrom": [[9.567, 5.524, 0.0], [-9.567, 5.524, 0.0], [0.0, 0.0, 46.027]], "sites_fractional": [["Ga", 0.9979, 0.4981, 0.6098], ["Ga", 0.1673, 0.8302, 0.6091], ["Ga", 0.9966, 0.9986, 0.6072], ["Ga", 0.1604, 0.3233, 0.6116], ["Ga", 0.3327, 0.6635, 0.6093], ["Ga", 0.3269, 0.1615, 0.607], ["Ga", 0.4967, 0.4985, 0.6087], ["Ga", 0.669, 0.8304, 0.6095], ["Ga", 0.4996, 0.0013, 0.6099], ["Ga", 0.6711, 0.3422, 0.6082], ["Ga", 0.8364, 0.6681, 0.6067], ["Ga", 0.8276, 0.1628, 0.6134], ["N", 0.1659, 0.6622, 0.5954], ["N", 0.3323, 0.9971, 0.5951], ["N", 0.1628, 0.1643, 0.5944], ["N", 0.3256, 0.4931, 0.596], ["N", 0.5011, 0.8322, 0.5968], ["N", 0.4969, 0.3309, 0.5959], ["N", 0.6657, 0.6635, 0.595], ["N", 0.83, 0.0003, 0.5956], ["N", 0.6669, 0.1703, 0.5965], ["N", 0.8375, 0.5027, 0.594], ["N", 0.0039, 0.8356, 0.5946], ["N", 0.9964, 0.329, 0.5977], ["Ga", 0.1663, 0.6656, 0.5531], ["Ga", 0.3333, 0.9991, 0.5529], ["Ga", 0.1661, 0.1672, 0.5525], ["Ga", 0.3313, 0.4985, 0.5535], ["Ga", 0.5001, 0.8332, 0.5536], ["Ga", 0.4999, 0.3332, 0.553], ["Ga", 0.6663, 0.6665, 0.5527], ["Ga", 0.8326, 0.0008, 0.5533], ["Ga", 0.6675, 0.1671, 0.5538], ["Ga", 0.8344, 0.5002, 0.5522], ["Ga", 0.0013, 0.834, 0.5525], ["Ga", 0.9994, 0.3322, 0.5544], ["N", 0.0, 0.5, 0.5393], ["N", 0.1667, 0.8333, 0.5393], ["N", 0.0, 0.0, 0.5393], ["N", 0.1667, 0.3333, 0.5393], ["N", 0.3333, 0.6667, 0.5393], ["N", 0.3333, 0.1667, 0.5393], ["N", 0.5, 0.5, 0.5393], ["N", 0.6667, 0.8333, 0.5393], ["N", 0.5, 0.0, 0.5393], ["N", 0.6667, 0.3333, 0.5393], ["N", 0.8333, 0.6667, 0.5393], ["N", 0.8333, 0.1667, 0.5393], ["Ga", 0.0, 0.5, 0.4967], ["Ga", 0.1667, 0.8333, 0.4967], ["Ga", 0.0, 0.0, 0.4967], ["Ga", 0.1667, 0.3333, 0.4967], ["Ga", 0.3333, 0.6667, 0.4967], ["Ga", 0.3333, 0.1667, 0.4967], ["Ga", 0.5, 0.5, 0.4967], ["Ga", 0.6667, 0.8333, 0.4967], ["Ga", 0.5, 0.0, 0.4967], ["Ga", 0.6667, 0.3333, 0.4967], ["Ga", 0.8333, 0.6667, 0.4967], ["Ga", 0.8333, 0.1667, 0.4967], ["N", 0.1667, 0.6667, 0.4828], ["N", 0.3333, 1.0, 0.4828], ["N", 0.1667, 0.1667, 0.4828], ["N", 0.3333, 0.5, 0.4828], ["N", 0.5, 0.8333, 0.4828], ["N", 0.5, 0.3333, 0.4828], ["N", 0.6667, 0.6667, 0.4828], ["N", 0.8333, 1.0, 0.4828], ["N", 0.6667, 0.1667, 0.4828], ["N", 0.8333, 0.5, 0.4828], ["N", 0.0, 0.8333, 0.4828], ["N", 1.0, 0.3333, 0.4828], ["Ga", 0.1667, 0.6667, 0.4403], ["Ga", 0.3333, 1.0, 0.4403], ["Ga", 0.1667, 0.1667, 0.4403], ["Ga", 0.3333, 0.5, 0.4403], ["Ga", 0.5, 0.8333, 0.4403], ["Ga", 0.5, 0.3333, 0.4403], ["Ga", 0.6667, 0.6667, 0.4403], ["Ga", 0.8333, 1.0, 0.4403], ["Ga", 0.6667, 0.1667, 0.4403], ["Ga", 0.8333, 0.5, 0.4403], ["Ga", 0.0, 0.8333, 0.4403], ["Ga", 1.0, 0.3333, 0.4403], ["N", 0.0, 0.5, 0.4264], ["N", 0.1667, 0.8333, 0.4264], ["N", 0.0, 0.0, 0.4264], ["N", 0.1667, 0.3333, 0.4264], ["N", 0.3333, 0.6667, 0.4264], ["N", 0.3333, 0.1667, 0.4264], ["N", 0.5, 0.5, 0.4264], ["N", 0.6667, 0.8333, 0.4264], ["N", 0.5, 0.0, 0.4264], ["N", 0.6667, 0.3333, 0.4264], ["N", 0.8333, 0.6667, 0.4264], ["N", 0.8333, 0.1667, 0.4264], ["Ga", 0.0, 0.5, 0.3839], ["Ga", 0.1667, 0.8333, 0.3839], ["Ga", 0.0, 0.0, 0.3839], ["Ga", 0.1667, 0.3333, 0.3839], ["Ga", 0.3333, 0.6667, 0.3839], ["Ga", 0.3333, 0.1667, 0.3839], ["Ga", 0.5, 0.5, 0.3839], ["Ga", 0.6667, 0.8333, 0.3839], ["Ga", 0.5, 0.0, 0.3839], ["Ga", 0.6667, 0.3333, 0.3839], ["Ga", 0.8333, 0.6667, 0.3839], ["Ga", 0.8333, 0.1667, 0.3839], ["N", 0.1667, 0.6667, 0.37], ["N", 0.3333, 1.0, 0.37], ["N", 0.1667, 0.1667, 0.37], ["N", 0.3333, 0.5, 0.37], ["N", 0.5, 0.8333, 0.37], ["N", 0.5, 0.3333, 0.37], ["N", 0.6667, 0.6667, 0.37], ["N", 0.8333, 1.0, 0.37], ["N", 0.6667, 0.1667, 0.37], ["N", 0.8333, 0.5, 0.37], ["N", 0.0, 0.8333, 0.37], ["N", 1.0, 0.3333, 0.37], ["H", 0.3333, 1.0, 0.3478], ["H", 0.1667, 0.1667, 0.3478], ["H", 0.3333, 0.5, 0.3478], ["H", 0.5, 0.8333, 0.3478], ["H", 0.6667, 0.6667, 0.3478], ["H", 0.6667, 0.1667, 0.3478], ["H", 0.8333, 0.5, 0.3478], ["H", 0.0, 0.8333, 0.3478], ["H", 1.0, 0.3333, 0.3478], ["Ga", 0.0073, 0.5051, 0.0023], ["Ga", 0.1781, 0.841, 0.0002], ["Ga", 0.0017, 0.0013, 0.9975], ["Ga", 0.1721, 0.3349, 0.9996], ["Ga", 0.3387, 0.669, 0.0007], ["Ga", 0.3395, 0.1661, 0.9992], ["Ga", 0.5054, 0.5011, 0.0003], ["Ga", 0.6668, 0.827, 0.0007], ["Ga", 0.5092, 0.9996, 0.002], ["Ga", 0.6693, 0.3377, 0.0015], ["Ga", 0.8425, 0.6701, 0.0021], ["Ga", 0.8381, 0.1724, 0.0024], ["N", 0.1728, 0.6715, 0.014], ["N", 0.3438, 0.0045, 0.0149], ["N", 0.1707, 0.1666, 0.0122], ["N", 0.3385, 0.5011, 0.0138], ["N", 0.5044, 0.8318, 0.0148], ["N", 0.5019, 0.3337, 0.014], ["N", 0.6726, 0.6655, 0.015], ["N", 0.8336, 0.0009, 0.0128], ["N", 0.6712, 0.1712, 0.0146], ["N", 0.8386, 0.5019, 0.0149], ["N", 0.0084, 0.839, 0.0136], ["N", 0.0069, 0.3365, 0.0145], ["Ga", 0.1679, 0.668, 0.0566], ["Ga", 0.3346, 0.0009, 0.0568], ["Ga", 0.1672, 0.1663, 0.0555], ["Ga", 0.3341, 0.5, 0.0563], ["Ga", 0.5005, 0.8329, 0.057], ["Ga", 0.4997, 0.3331, 0.0565], ["Ga", 0.6671, 0.6662, 0.0569], ["Ga", 0.8336, 0.9996, 0.0561], ["Ga", 0.6669, 0.1672, 0.057], ["Ga", 0.8338, 0.5003, 0.0571], ["Ga", 0.0016, 0.8348, 0.0562], ["Ga", 0.0015, 0.3338, 0.0569], ["N", 0.0, 0.5, 0.0703], ["N", 0.1667, 0.8333, 0.0703], ["N", 0.0, 0.0, 0.0703], ["N", 0.1667, 0.3333, 0.0703], ["N", 0.3333, 0.6667, 0.0703], ["N", 0.3333, 0.1667, 0.0703], ["N", 0.5, 0.5, 0.0703], ["N", 0.6667, 0.8333, 0.0703], ["N", 0.5, 0.0, 0.0703], ["N", 0.6667, 0.3333, 0.0703], ["N", 0.8333, 0.6667, 0.0703], ["N", 0.8333, 0.1667, 0.0703], ["Ga", 0.0, 0.5, 0.1129], ["Ga", 0.1667, 0.8333, 0.1129], ["Ga", 0.0, 0.0, 0.1129], ["Ga", 0.1667, 0.3333, 0.1129], ["Ga", 0.3333, 0.6667, 0.1129], ["Ga", 0.3333, 0.1667, 0.1129], ["Ga", 0.5, 0.5, 0.1129], ["Ga", 0.6667, 0.8333, 0.1129], ["Ga", 0.5, 0.0, 0.1129], ["Ga", 0.6667, 0.3333, 0.1129], ["Ga", 0.8333, 0.6667, 0.1129], ["Ga", 0.8333, 0.1667, 0.1129], ["N", 0.1667, 0.6667, 0.1268], ["N", 0.3333, 1.0, 0.1268], ["N", 0.1667, 0.1667, 0.1268], ["N", 0.3333, 0.5, 0.1268], ["N", 0.5, 0.8333, 0.1268], ["N", 0.5, 0.3333, 0.1268], ["N", 0.6667, 0.6667, 0.1268], ["N", 0.8333, 1.0, 0.1268], ["N", 0.6667, 0.1667, 0.1268], ["N", 0.8333, 0.5, 0.1268], ["N", 0.0, 0.8333, 0.1268], ["N", 1.0, 0.3333, 0.1268], ["Ga", 0.1667, 0.6667, 0.1693], ["Ga", 0.3333, 1.0, 0.1693], ["Ga", 0.1667, 0.1667, 0.1693], ["Ga", 0.3333, 0.5, 0.1693], ["Ga", 0.5, 0.8333, 0.1693], ["Ga", 0.5, 0.3333, 0.1693], ["Ga", 0.6667, 0.6667, 0.1693], ["Ga", 0.8333, 1.0, 0.1693], ["Ga", 0.6667, 0.1667, 0.1693], ["Ga", 0.8333, 0.5, 0.1693], ["Ga", 0.0, 0.8333, 0.1693], ["Ga", 1.0, 0.3333, 0.1693], ["N", 0.0, 0.5, 0.1832], ["N", 0.1667, 0.8333, 0.1832], ["N", 0.0, 0.0, 0.1832], ["N", 0.1667, 0.3333, 0.1832], ["N", 0.3333, 0.6667, 0.1832], ["N", 0.3333, 0.1667, 0.1832], ["N", 0.5, 0.5, 0.1832], ["N", 0.6667, 0.8333, 0.1832], ["N", 0.5, 0.0, 0.1832], ["N", 0.6667, 0.3333, 0.1832], ["N", 0.8333, 0.6667, 0.1832], ["N", 0.8333, 0.1667, 0.1832], ["Ga", 0.0, 0.5, 0.2257], ["Ga", 0.1667, 0.8333, 0.2257], ["Ga", 0.0, 0.0, 0.2257], ["Ga", 0.1667, 0.3333, 0.2257], ["Ga", 0.3333, 0.6667, 0.2257], ["Ga", 0.3333, 0.1667, 0.2257], ["Ga", 0.5, 0.5, 0.2257], ["Ga", 0.6667, 0.8333, 0.2257], ["Ga", 0.5, 0.0, 0.2257], ["Ga", 0.6667, 0.3333, 0.2257], ["Ga", 0.8333, 0.6667, 0.2257], ["Ga", 0.8333, 0.1667, 0.2257], ["N", 0.1667, 0.6667, 0.2396], ["N", 0.3333, 1.0, 0.2396], ["N", 0.1667, 0.1667, 0.2396], ["N", 0.3333, 0.5, 0.2396], ["N", 0.5, 0.8333, 0.2396], ["N", 0.5, 0.3333, 0.2396], ["N", 0.6667, 0.6667, 0.2396], ["N", 0.8333, 1.0, 0.2396], ["N", 0.6667, 0.1667, 0.2396], ["N", 0.8333, 0.5, 0.2396], ["N", 0.0, 0.8333, 0.2396], ["N", 1.0, 0.3333, 0.2396], ["H", 0.3333, 1.0, 0.2618], ["H", 0.1667, 0.1667, 0.2618], ["H", 0.3333, 0.5, 0.2618], ["H", 0.5, 0.8333, 0.2618], ["H", 0.6667, 0.6667, 0.2618], ["H", 0.6667, 0.1667, 0.2618], ["H", 0.8333, 0.5, 0.2618], ["H", 0.0, 0.8333, 0.2618], ["H", 1.0, 0.3333, 0.2618], ["O", 0.9968, 0.5703, 0.8002], ["O", 0.0008, 0.4997, 0.9613], ["Ta", 0.6968, 0.6521, 0.9403], ["Ta", 0.2538, 0.5135, 0.9353], ["La", 0.2677, 0.9192, 0.7382], ["La", 0.7858, 0.9964, 0.9331], ["O", 0.5336, 0.5039, 0.9604], ["La", 0.5622, 0.902, 0.6841], ["O", 0.2673, 0.8127, 0.7886], ["O", 0.9826, 0.1888, 0.9022], ["O", 0.6034, 0.5883, 0.8476], ["Ta", 0.1749, 0.6722, 0.675], ["O", 0.4893, 0.9138, 0.8293], ["O", 0.8616, 0.3613, 0.9028], ["O", 0.4593, 0.7294, 0.7736], ["O", 0.1432, 0.2792, 0.6522], ["O", 0.6906, 0.9922, 0.7833], ["O", 0.7968, 0.8071, 0.913], ["O", 0.0123, 0.631, 0.6969], ["O", 0.3821, 0.5061, 0.9124], ["Ta", 0.2839, 0.2485, 0.732], ["O", 0.9786, 0.9937, 0.9582], ["O", 0.7567, 0.2688, 0.7904], ["O", 0.3091, 0.7939, 0.7013], ["O", 0.9902, 0.992, 0.648], ["O", 0.2667, 0.3797, 0.7543], ["O", 0.1773, 0.4974, 0.6899], ["O", 0.8686, 0.5211, 0.8538], ["O", 0.5296, 0.1675, 0.9147], ["O", 0.2952, 0.1389, 0.647], ["La", 0.5178, 0.5783, 0.7548], ["O", 0.8534, 0.2068, 0.7393], ["O", 0.2655, 0.9782, 0.8361], ["La", 0.4496, 0.3332, 0.9152], ["O", 0.3122, 0.9209, 0.9072], ["O", 0.4753, 0.5116, 0.6477], ["La", 0.1809, 0.2583, 0.8024], ["O", 0.7282, 0.4724, 0.8085], ["O", 0.6964, 0.8268, 0.6495], ["O", 0.0276, 0.7874, 0.7561], ["O", 0.5313, 0.9893, 0.9616], ["O", 0.9757, 0.6714, 0.9005], ["O", 0.0196, 0.9393, 0.8757], ["Ta", 0.3549, 0.5089, 0.6765], ["Ta", 0.4873, 0.8969, 0.7898], ["Ta", 0.1504, 0.1147, 0.6741], ["O", 0.9277, 0.1107, 0.8494], ["O", 0.1606, 0.6962, 0.8538], ["O", 0.3715, 0.1615, 0.9593], ["O", 0.9938, 0.3188, 0.8025], ["O", 0.3283, 0.6538, 0.6503], ["O", 0.7705, 0.6442, 0.6953], ["O", 0.0005, 0.3958, 0.8544], ["O", 0.1802, 0.357, 0.9595], ["O", 0.9748, 0.0908, 0.7795], ["La", 0.6493, 0.2628, 0.7447], ["O", 0.2068, 0.097, 0.7583], ["O", 0.8109, 0.5016, 0.7515], ["Ta", 0.5619, 0.427, 0.8294], ["O", 0.8508, 0.6733, 0.9611], ["O", 0.67, 0.5351, 0.9088], ["Ta", 0.845, 0.359, 0.9433], ["O", 0.6971, 0.0558, 0.8908], ["Ta", 0.8541, 0.1666, 0.778], ["La", 0.9345, 0.9321, 0.7426], ["Ta", 0.8525, 0.1977, 0.8714], ["La", 0.9538, 0.2891, 0.6876], ["Ta", 0.882, 0.6412, 0.7776], ["O", 0.9799, 0.7821, 0.8172], ["O", 0.4792, 0.3343, 0.7377], ["Ta", 0.1599, 0.805, 0.8213], ["O", 0.1399, 0.536, 0.9079], ["O", 0.5456, 0.0766, 0.7088], ["La", 0.4796, 0.0599, 0.8654], ["O", 0.984, 0.5041, 0.6508], ["O", 0.6583, 0.792, 0.961], ["O", 0.0207, 0.9181, 0.694], ["O", 0.4347, 0.4052, 0.8007], ["O", 0.5027, 0.2887, 0.8578], ["O", 0.7698, 0.8917, 0.7042], ["O", 0.4729, 0.6336, 0.7036], ["Ta", 0.0927, 0.1316, 0.8778], ["O", 0.5022, 0.0147, 0.6495], ["Ta", 0.8789, 0.4015, 0.8206], ["Ta", 0.8383, 0.8219, 0.6739], ["O", 0.0861, 0.1718, 0.7091], ["La", 0.8271, 0.7135, 0.8663], ["Ta", 0.027, 0.5597, 0.8794], ["O", 0.8639, 0.6898, 0.6464], ["Ta", 0.4062, 0.0235, 0.94], ["O", 0.2207, 0.2486, 0.8507], ["O", 0.8148, 0.1539, 0.6531], ["O", 0.3374, 0.6631, 0.9606], ["O", 0.7587, 0.7129, 0.771], ["O", 0.6935, 0.3559, 0.9608], ["O", 0.2122, 0.1441, 0.9081], ["La", 0.5076, 0.1993, 0.6743], ["O", 0.7644, 0.3662, 0.6974], ["O", 0.689, 0.4012, 0.647], ["O", 0.4736, 0.0335, 0.7669], ["O", 0.7359, 0.2322, 0.8456], ["La", 0.068, 0.8874, 0.9265], ["O", 0.281, 0.0947, 0.7025], ["O", 0.2198, 0.88, 0.9614], ["Ta", 0.8351, 0.5313, 0.6751], ["O", 0.8401, 0.2042, 0.9611], ["O", 0.3315, 0.3371, 0.6916], ["O", 0.1782, 0.8004, 0.6482]]}, "structure_after_r2scan": {"lattice_angstrom": [[9.567, 5.524, 0.0], [-9.567, 5.524, 0.0], [0.0, 0.0, 46.027]], "sites_fractional": [["Ga", 0.9939, 0.497, 0.61], ["Ga", 0.1647, 0.8289, 0.6094], ["Ga", 0.9936, 0.9977, 0.6076], ["Ga", 0.158, 0.3235, 0.6115], ["Ga", 0.3285, 0.6613, 0.6093], ["Ga", 0.3225, 0.1595, 0.607], ["Ga", 0.4936, 0.4974, 0.6089], ["Ga", 0.6658, 0.8301, 0.6096], ["Ga", 0.4971, 0.9996, 0.6098], ["Ga", 0.6677, 0.3405, 0.6085], ["Ga", 0.8336, 0.6676, 0.6071], ["Ga", 0.8259, 0.1629, 0.613], ["N", 0.1625, 0.6609, 0.5953], ["N", 0.3296, 0.9957, 0.595], ["N", 0.1592, 0.1634, 0.5943], ["N", 0.3237, 0.4928, 0.5956], ["N", 0.4975, 0.8302, 0.5967], ["N", 0.4935, 0.3293, 0.5959], ["N", 0.6629, 0.6628, 0.5952], ["N", 0.8275, 0.9994, 0.5955], ["N", 0.6643, 0.1693, 0.5964], ["N", 0.8337, 0.502, 0.5942], ["N", 0.0014, 0.8348, 0.5949], ["N", 0.9944, 0.3295, 0.5974], ["Ga", 0.1659, 0.6655, 0.5533], ["Ga", 0.333, 0.9989, 0.553], ["Ga", 0.1655, 0.1671, 0.5526], ["Ga", 0.3311, 0.4986, 0.5535], ["Ga", 0.4997, 0.8329, 0.5538], ["Ga", 0.4995, 0.3331, 0.5532], ["Ga", 0.666, 0.6664, 0.553], ["Ga", 0.8323, 0.0007, 0.5534], ["Ga", 0.6671, 0.1671, 0.5539], ["Ga", 0.8341, 0.5002, 0.5525], ["Ga", 0.0011, 0.834, 0.5528], ["Ga", 0.9993, 0.3325, 0.5544], ["N", 0.0, 0.5, 0.5393], ["N", 0.1667, 0.8333, 0.5393], ["N", 0.0, 0.0, 0.5393], ["N", 0.1667, 0.3333, 0.5393], ["N", 0.3333, 0.6667, 0.5393], ["N", 0.3333, 0.1667, 0.5393], ["N", 0.5, 0.5, 0.5393], ["N", 0.6667, 0.8333, 0.5393], ["N", 0.5, 0.0, 0.5393], ["N", 0.6667, 0.3333, 0.5393], ["N", 0.8333, 0.6667, 0.5393], ["N", 0.8333, 0.1667, 0.5393], ["Ga", 0.0, 0.5, 0.4967], ["Ga", 0.1667, 0.8333, 0.4967], ["Ga", 0.0, 0.0, 0.4967], ["Ga", 0.1667, 0.3333, 0.4967], ["Ga", 0.3333, 0.6667, 0.4967], ["Ga", 0.3333, 0.1667, 0.4967], ["Ga", 0.5, 0.5, 0.4967], ["Ga", 0.6667, 0.8333, 0.4967], ["Ga", 0.5, 0.0, 0.4967], ["Ga", 0.6667, 0.3333, 0.4967], ["Ga", 0.8333, 0.6667, 0.4967], ["Ga", 0.8333, 0.1667, 0.4967], ["N", 0.1667, 0.6667, 0.4828], ["N", 0.3333, 1.0, 0.4828], ["N", 0.1667, 0.1667, 0.4828], ["N", 0.3333, 0.5, 0.4828], ["N", 0.5, 0.8333, 0.4828], ["N", 0.5, 0.3333, 0.4828], ["N", 0.6667, 0.6667, 0.4828], ["N", 0.8333, 1.0, 0.4828], ["N", 0.6667, 0.1667, 0.4828], ["N", 0.8333, 0.5, 0.4828], ["N", 0.0, 0.8333, 0.4828], ["N", 1.0, 0.3333, 0.4828], ["Ga", 0.1667, 0.6667, 0.4403], ["Ga", 0.3333, 1.0, 0.4403], ["Ga", 0.1667, 0.1667, 0.4403], ["Ga", 0.3333, 0.5, 0.4403], ["Ga", 0.5, 0.8333, 0.4403], ["Ga", 0.5, 0.3333, 0.4403], ["Ga", 0.6667, 0.6667, 0.4403], ["Ga", 0.8333, 1.0, 0.4403], ["Ga", 0.6667, 0.1667, 0.4403], ["Ga", 0.8333, 0.5, 0.4403], ["Ga", 0.0, 0.8333, 0.4403], ["Ga", 1.0, 0.3333, 0.4403], ["N", 0.0, 0.5, 0.4264], ["N", 0.1667, 0.8333, 0.4264], ["N", 0.0, 0.0, 0.4264], ["N", 0.1667, 0.3333, 0.4264], ["N", 0.3333, 0.6667, 0.4264], ["N", 0.3333, 0.1667, 0.4264], ["N", 0.5, 0.5, 0.4264], ["N", 0.6667, 0.8333, 0.4264], ["N", 0.5, 0.0, 0.4264], ["N", 0.6667, 0.3333, 0.4264], ["N", 0.8333, 0.6667, 0.4264], ["N", 0.8333, 0.1667, 0.4264], ["Ga", 0.0, 0.5, 0.3839], ["Ga", 0.1667, 0.8333, 0.3839], ["Ga", 0.0, 0.0, 0.3839], ["Ga", 0.1667, 0.3333, 0.3839], ["Ga", 0.3333, 0.6667, 0.3839], ["Ga", 0.3333, 0.1667, 0.3839], ["Ga", 0.5, 0.5, 0.3839], ["Ga", 0.6667, 0.8333, 0.3839], ["Ga", 0.5, 0.0, 0.3839], ["Ga", 0.6667, 0.3333, 0.3839], ["Ga", 0.8333, 0.6667, 0.3839], ["Ga", 0.8333, 0.1667, 0.3839], ["N", 0.1667, 0.6667, 0.37], ["N", 0.3333, 1.0, 0.37], ["N", 0.1667, 0.1667, 0.37], ["N", 0.3333, 0.5, 0.37], ["N", 0.5, 0.8333, 0.37], ["N", 0.5, 0.3333, 0.37], ["N", 0.6667, 0.6667, 0.37], ["N", 0.8333, 1.0, 0.37], ["N", 0.6667, 0.1667, 0.37], ["N", 0.8333, 0.5, 0.37], ["N", 0.0, 0.8333, 0.37], ["N", 1.0, 0.3333, 0.37], ["H", 0.3333, 1.0, 0.3478], ["H", 0.1667, 0.1667, 0.3478], ["H", 0.3333, 0.5, 0.3478], ["H", 0.5, 0.8333, 0.3478], ["H", 0.6667, 0.6667, 0.3478], ["H", 0.6667, 0.1667, 0.3478], ["H", 0.8333, 0.5, 0.3478], ["H", 0.0, 0.8333, 0.3478], ["H", 1.0, 0.3333, 0.3478], ["Ga", 0.0062, 0.5057, 0.002], ["Ga", 0.1761, 0.8419, 0.9997], ["Ga", 0.9998, 0.002, 0.9969], ["Ga", 0.1713, 0.3362, 0.9992], ["Ga", 0.3374, 0.6701, 0.0003], ["Ga", 0.338, 0.1669, 0.999], ["Ga", 0.5043, 0.5014, 0.0002], ["Ga", 0.6657, 0.8274, 0.0007], ["Ga", 0.508, 0.0003, 0.0015], ["Ga", 0.6684, 0.338, 0.0016], ["Ga", 0.8414, 0.6707, 0.0017], ["Ga", 0.8375, 0.173, 0.0021], ["N", 0.1715, 0.6724, 0.014], ["N", 0.343, 0.0051, 0.0147], ["N", 0.1695, 0.1676, 0.0121], ["N", 0.3377, 0.5025, 0.0137], ["N", 0.5033, 0.8327, 0.0147], ["N", 0.501, 0.3341, 0.0141], ["N", 0.6719, 0.666, 0.015], ["N", 0.8325, 0.0016, 0.013], ["N", 0.6704, 0.1714, 0.0146], ["N", 0.8379, 0.5028, 0.0149], ["N", 0.007, 0.8398, 0.0135], ["N", 0.0062, 0.3372, 0.0144], ["Ga", 0.1677, 0.6682, 0.0564], ["Ga", 0.3345, 0.001, 0.0565], ["Ga", 0.1669, 0.1664, 0.0553], ["Ga", 0.3339, 0.5002, 0.0561], ["Ga", 0.5003, 0.833, 0.0568], ["Ga", 0.4995, 0.3331, 0.0564], ["Ga", 0.6671, 0.6663, 0.0568], ["Ga", 0.8335, 0.9997, 0.0559], ["Ga", 0.6667, 0.1671, 0.0569], ["Ga", 0.8338, 0.5006, 0.057], ["Ga", 0.0014, 0.8349, 0.0559], ["Ga", 0.0014, 0.334, 0.0567], ["N", 0.0, 0.5, 0.0703], ["N", 0.1667, 0.8333, 0.0703], ["N", 0.0, 0.0, 0.0703], ["N", 0.1667, 0.3333, 0.0703], ["N", 0.3333, 0.6667, 0.0703], ["N", 0.3333, 0.1667, 0.0703], ["N", 0.5, 0.5, 0.0703], ["N", 0.6667, 0.8333, 0.0703], ["N", 0.5, 0.0, 0.0703], ["N", 0.6667, 0.3333, 0.0703], ["N", 0.8333, 0.6667, 0.0703], ["N", 0.8333, 0.1667, 0.0703], ["Ga", 0.0, 0.5, 0.1129], ["Ga", 0.1667, 0.8333, 0.1129], ["Ga", 0.0, 0.0, 0.1129], ["Ga", 0.1667, 0.3333, 0.1129], ["Ga", 0.3333, 0.6667, 0.1129], ["Ga", 0.3333, 0.1667, 0.1129], ["Ga", 0.5, 0.5, 0.1129], ["Ga", 0.6667, 0.8333, 0.1129], ["Ga", 0.5, 0.0, 0.1129], ["Ga", 0.6667, 0.3333, 0.1129], ["Ga", 0.8333, 0.6667, 0.1129], ["Ga", 0.8333, 0.1667, 0.1129], ["N", 0.1667, 0.6667, 0.1268], ["N", 0.3333, 1.0, 0.1268], ["N", 0.1667, 0.1667, 0.1268], ["N", 0.3333, 0.5, 0.1268], ["N", 0.5, 0.8333, 0.1268], ["N", 0.5, 0.3333, 0.1268], ["N", 0.6667, 0.6667, 0.1268], ["N", 0.8333, 1.0, 0.1268], ["N", 0.6667, 0.1667, 0.1268], ["N", 0.8333, 0.5, 0.1268], ["N", 0.0, 0.8333, 0.1268], ["N", 1.0, 0.3333, 0.1268], ["Ga", 0.1667, 0.6667, 0.1693], ["Ga", 0.3333, 1.0, 0.1693], ["Ga", 0.1667, 0.1667, 0.1693], ["Ga", 0.3333, 0.5, 0.1693], ["Ga", 0.5, 0.8333, 0.1693], ["Ga", 0.5, 0.3333, 0.1693], ["Ga", 0.6667, 0.6667, 0.1693], ["Ga", 0.8333, 1.0, 0.1693], ["Ga", 0.6667, 0.1667, 0.1693], ["Ga", 0.8333, 0.5, 0.1693], ["Ga", 0.0, 0.8333, 0.1693], ["Ga", 1.0, 0.3333, 0.1693], ["N", 0.0, 0.5, 0.1832], ["N", 0.1667, 0.8333, 0.1832], ["N", 0.0, 0.0, 0.1832], ["N", 0.1667, 0.3333, 0.1832], ["N", 0.3333, 0.6667, 0.1832], ["N", 0.3333, 0.1667, 0.1832], ["N", 0.5, 0.5, 0.1832], ["N", 0.6667, 0.8333, 0.1832], ["N", 0.5, 0.0, 0.1832], ["N", 0.6667, 0.3333, 0.1832], ["N", 0.8333, 0.6667, 0.1832], ["N", 0.8333, 0.1667, 0.1832], ["Ga", 0.0, 0.5, 0.2257], ["Ga", 0.1667, 0.8333, 0.2257], ["Ga", 0.0, 0.0, 0.2257], ["Ga", 0.1667, 0.3333, 0.2257], ["Ga", 0.3333, 0.6667, 0.2257], ["Ga", 0.3333, 0.1667, 0.2257], ["Ga", 0.5, 0.5, 0.2257], ["Ga", 0.6667, 0.8333, 0.2257], ["Ga", 0.5, 0.0, 0.2257], ["Ga", 0.6667, 0.3333, 0.2257], ["Ga", 0.8333, 0.6667, 0.2257], ["Ga", 0.8333, 0.1667, 0.2257], ["N", 0.1667, 0.6667, 0.2396], ["N", 0.3333, 1.0, 0.2396], ["N", 0.1667, 0.1667, 0.2396], ["N", 0.3333, 0.5, 0.2396], ["N", 0.5, 0.8333, 0.2396], ["N", 0.5, 0.3333, 0.2396], ["N", 0.6667, 0.6667, 0.2396], ["N", 0.8333, 1.0, 0.2396], ["N", 0.6667, 0.1667, 0.2396], ["N", 0.8333, 0.5, 0.2396], ["N", 0.0, 0.8333, 0.2396], ["N", 1.0, 0.3333, 0.2396], ["H", 0.3333, 1.0, 0.2618], ["H", 0.1667, 0.1667, 0.2618], ["H", 0.3333, 0.5, 0.2618], ["H", 0.5, 0.8333, 0.2618], ["H", 0.6667, 0.6667, 0.2618], ["H", 0.6667, 0.1667, 0.2618], ["H", 0.8333, 0.5, 0.2618], ["H", 0.0, 0.8333, 0.2618], ["H", 1.0, 0.3333, 0.2618], ["O", 0.9649, 0.5652, 0.7992], ["O", 0.9995, 0.4988, 0.9612], ["Ta", 0.6918, 0.6511, 0.9404], ["Ta", 0.2466, 0.5172, 0.9354], ["La", 0.2381, 0.9031, 0.7381], ["La", 0.7735, 0.9936, 0.9325], ["O", 0.5296, 0.5031, 0.9607], ["La", 0.5444, 0.8896, 0.6851], ["O", 0.2416, 0.8048, 0.7885], ["O", 0.9715, 0.1884, 0.9015], ["O", 0.5763, 0.585, 0.8507], ["Ta", 0.1621, 0.6638, 0.675], ["O", 0.4586, 0.9016, 0.8292], ["O", 0.8509, 0.3595, 0.9029], ["O", 0.4425, 0.7218, 0.7729], ["O", 0.1448, 0.2864, 0.6519], ["O", 0.669, 0.988, 0.7862], ["O", 0.7858, 0.8053, 0.9129], ["O", 0.001, 0.6281, 0.6971], ["O", 0.3795, 0.5145, 0.9134], ["Ta", 0.2625, 0.2404, 0.7323], ["O", 0.972, 0.994, 0.958], ["O", 0.7296, 0.2678, 0.7908], ["O", 0.2954, 0.7856, 0.7015], ["O", 0.9814, 0.9911, 0.6482], ["O", 0.2497, 0.3764, 0.7535], ["O", 0.1621, 0.4896, 0.6898], ["O", 0.8526, 0.5201, 0.8552], ["O", 0.5204, 0.1684, 0.9147], ["O", 0.2826, 0.1302, 0.6465], ["La", 0.5113, 0.5695, 0.7542], ["O", 0.8281, 0.1969, 0.7405], ["O", 0.2452, 0.9744, 0.8371], ["La", 0.4391, 0.3334, 0.915], ["O", 0.3032, 0.9234, 0.9072], ["O", 0.4633, 0.502, 0.6476], ["La", 0.1611, 0.2846, 0.8028], ["O", 0.7026, 0.474, 0.8123], ["O", 0.687, 0.8257, 0.6496], ["O", 0.9967, 0.7777, 0.7557], ["O", 0.5277, 0.992, 0.9611], ["O", 0.9674, 0.6739, 0.9004], ["O", 0.0016, 0.9396, 0.8751], ["Ta", 0.3357, 0.4919, 0.6757], ["Ta", 0.4641, 0.8849, 0.7896], ["Ta", 0.1417, 0.1098, 0.6744], ["O", 0.915, 0.1156, 0.8485], ["O", 0.1455, 0.6895, 0.8529], ["O", 0.3651, 0.1632, 0.9592], ["O", 0.9681, 0.3243, 0.8023], ["O", 0.3144, 0.6431, 0.6501], ["O", 0.754, 0.6377, 0.6948], ["O", 0.9812, 0.3943, 0.8539], ["O", 0.1778, 0.3595, 0.9593], ["O", 0.9609, 0.1011, 0.7806], ["La", 0.6263, 0.2547, 0.7449], ["O", 0.1823, 0.0842, 0.757], ["O", 0.7453, 0.5027, 0.754], ["Ta", 0.533, 0.4257, 0.8315], ["O", 0.8472, 0.6738, 0.961], ["O", 0.6629, 0.5334, 0.9091], ["Ta", 0.8417, 0.3587, 0.9434], ["O", 0.6846, 0.0513, 0.8909], ["Ta", 0.8286, 0.163, 0.7795], ["La", 0.9177, 0.9387, 0.7438], ["Ta", 0.8378, 0.198, 0.8715], ["La", 0.9373, 0.2832, 0.6889], ["Ta", 0.8521, 0.6437, 0.779], ["O", 0.9597, 0.7789, 0.8183], ["O", 0.4571, 0.3232, 0.7376], ["Ta", 0.1411, 0.8027, 0.8218], ["O", 0.1303, 0.5319, 0.9073], ["O", 0.5402, 0.0733, 0.7076], ["La", 0.4635, 0.0561, 0.8651], ["O", 0.9732, 0.5012, 0.6508], ["O", 0.6528, 0.7912, 0.9612], ["O", 0.0058, 0.9142, 0.6947], ["O", 0.416, 0.4119, 0.8009], ["O", 0.4804, 0.2845, 0.8591], ["O", 0.7525, 0.8836, 0.7048], ["O", 0.4519, 0.6119, 0.7038], ["Ta", 0.0794, 0.1326, 0.8764], ["O", 0.495, 0.0082, 0.6492], ["Ta", 0.8526, 0.4011, 0.8212], ["Ta", 0.8262, 0.8179, 0.6746], ["O", 0.07, 0.1674, 0.7089], ["La", 0.8085, 0.7093, 0.866], ["Ta", 0.0146, 0.5582, 0.8795], ["O", 0.8558, 0.6887, 0.6467], ["Ta", 0.3993, 0.0244, 0.94], ["O", 0.2074, 0.2536, 0.8495], ["O", 0.8139, 0.1579, 0.6524], ["O", 0.3305, 0.668, 0.9604], ["O", 0.7432, 0.7321, 0.7744], ["O", 0.6913, 0.3558, 0.9612], ["O", 0.2024, 0.1453, 0.9063], ["La", 0.4951, 0.191, 0.6741], ["O", 0.753, 0.366, 0.6989], ["O", 0.6805, 0.3951, 0.6472], ["O", 0.4508, 0.0175, 0.7651], ["O", 0.7159, 0.2276, 0.8463], ["La", 0.0621, 0.8923, 0.9251], ["O", 0.265, 0.0831, 0.7023], ["O", 0.2129, 0.8828, 0.9612], ["Ta", 0.8234, 0.5276, 0.6756], ["O", 0.8366, 0.2035, 0.961], ["O", 0.3146, 0.3196, 0.6911], ["O", 0.1696, 0.7947, 0.6482]]}, "definitions": "The barrier for holes is the channel's valence edge less the insulator's, and that for electrons is the insulator's conduction edge less the channel's. By our own rule, the glass's valence edge passes over one filled level for every 20 anions, which in oxides usually puts it 0.2 to 0.7 eV under the highest, and with nitrogen can put it further. Its conduction edge passes over up to as many empty levels that are spread over fewer than ten atoms.", "run_times": ["r²SCAN and HSE06 on the channel's crystal (4 atoms): 11 s on 16 vCPUs (Intel Xeon).", "melt, quench and vibrations of the glass with PET-MAD, 6 runs (93 atoms): 1,301 to 1,402 s each on 4 vCPUs (AMD EPYC).", "r²SCAN relaxation of the glass in the DFT code, 6 runs (93 atoms): 274 to 782 s each on 16 vCPUs (AMD EPYC, Intel Xeon).", "levels of the glass in the DFT code, once with HSE06 and twice with dielectric-dependent PBE0, 6 runs (93 atoms): 253 to 1,895 s each on 16 vCPUs (AMD EPYC, Intel Xeon).", "melt and quench of the insulator on the channel with PET-MAD, 10 runs (276 atoms): 1,216 to 1,823 s each on 16 vCPUs (AMD EPYC).", "r²SCAN relaxation of the stack in the DFT code, 10 runs (366 atoms): 496 to 936 s each on 16 vCPUs (Intel Xeon)."]}